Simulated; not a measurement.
{"formula": "CaPd5Au6", "space_group": "Cmmm", "property": "relaxed structure and formation energy", "method": {"name": "r²SCAN", "program": "dft", "known_error": "On alloys and other crystals with few anions or none in our tests, it missed measured formation enthalpies by 0.05 eV per atom and volumes by 1.5% on average. Its competing phases and elements may have used any of our builds. Put on one zero, their energies agreed within 0.13 meV per atom in nine of ten, but about one magnetic run in fifty ended in another state."}, "notes": ["A learned potential took the relaxation's first steps, and DFT finished it. No distortion of lower symmetry was looked for, except any that an order of spins or orbitals brings, so the crystal may be unstable against one.", "The values with spin–orbit coupling rest on a further run, with no atom moved. All the others leave it out.", "The hull is built from a list of measured and predicted phases of these elements, in the same method. Most of those were relaxed by a learned potential and then loosely by DFT, which in a few left the potential's cell as it was.", "In our tests the cohesive energies of 22 transition metals missed by 0.4 eV per atom on average, and a compound carries its elements' errors in proportion.", "The states at the Fermi level are averaged over about 0.1 eV.", "A label such as Pd1 counts that element's sites, in the structure's order.", "The formation energy is relative to fcc Ca, fcc Pd (ferromagnetic in r²SCAN, unlike the real metal; the moments lower that metal by about 10 meV per Pd atom) and fcc Au.", "Our list of phases has no other structure of this formula, so none was compared."], "values": {"formation_energy_eV_per_atom": -0.28, "energy_above_hull_meV_per_atom": 27, "cohesive_energy_eV_per_atom": 3.87, "band_gap_eV": 0.0, "states_at_fermi_level_per_eV_per_atom": 0.35, "unenhanced_sommerfeld_coefficient_mJ_per_K2_per_mol_of_atoms": 0.82, "density_g_per_cm3": 14.36, "volume_Å3_per_atom": 16.9, "magnetic_order": "none", "formation_energy_with_spin_orbit_eV_per_atom": -0.284, "band_gap_with_spin_orbit_eV": 0.0, "states_at_fermi_level_with_spin_orbit_per_eV_per_atom": 0.35, "dimensions_of_bonding": 3, "is_polar": false, "nearest_neighbours_Å": {"Pd–Au": 2.78, "Ca–Au": 2.93}, "neighbours": {"Ca": "8 Au at 2.93 Å and 4 Pd at 2.93 Å [cuboctahedron]", "Pd1": "8 Au (4 at 2.82 and 4 at 2.85 Å) and 4 Pd at 2.89 Å [cuboctahedron]", "Pd2": "8 Au (2 at 2.86, 4 at 2.91 and 2 at 2.94 Å), 2 Pd at 2.87 Å and 2 Ca at 2.93 Å [cuboctahedron]", "Pd3": "8 Au (2 at 2.78, 2 at 2.81 and 4 at 2.83 Å) and 4 Pd (2 at 2.89 and 2 at 2.95 Å) [cuboctahedron]", "Au1": "6 Pd (2 at 2.78, 2 at 2.82 and 2 at 2.94 Å), 2 Ca at 2.93 Å and 4 Au at 2.94 Å [cuboctahedron]", "Au2": "7 Pd at 2.81 to 2.91 Å, 4 Au (2 at 2.86 and 2 at 2.94 Å) and 1 Ca at 2.93 Å [cuboctahedron]"}, "lowest_mixture_of_other_formulas": [{"formula": "PdAu", "space_group": "I4_1/amd", "share_of_atoms": 0.444, "formation_energy_eV_per_atom": -0.111, "structure_is_from": "our own calculations"}, {"formula": "CaPd2Au4", "space_group": "I4/mmm", "share_of_atoms": 0.389, "formation_energy_eV_per_atom": -0.456, "structure_is_from": "OQMD"}, {"formula": "CaPd3Au2", "space_group": "P6/mmm", "share_of_atoms": 0.167, "formation_energy_eV_per_atom": -0.481, "structure_is_from": "Alexandria"}], "energy_above_that_mixture_meV_per_atom": 27}, "structure": {"cell": {"a": 4.136, "b": 12.285, "c": 7.984}, "sites": [["Ca", "2a", 0, 0, 0], ["Pd", "2d", 0, 0, 0.5], ["Pd", "4i", 0, 0.3312, 0], ["Pd", "4j", 0, 0.3355, 0.5], ["Au", "4l", 0, 0.5, 0.2605], ["Au", "8n", 0, 0.1696, 0.2573]], "relaxed_in": "r²SCAN", "before_relaxation": {"source": "a calculated one from the Alexandria database", "space_group": "Cmmm", "cell": {"a": 4.16, "b": 12.235, "c": 8.193}, "sites": [["Ca", "2a", 0, 0, 0], ["Pd", "2d", 0, 0, 0.5], ["Pd", "4i", 0, 0.3307, 0], ["Pd", "4j", 0, 0.3354, 0.5], ["Au", "4l", 0, 0.5, 0.2594], ["Au", "8n", 0, 0.1692, 0.2572]]}}, "notes_on_the_results": {"notes": ["The relaxed crystal is itself among the listed phases, one from Alexandria.", "No lower state came from starting with parallel or opposed spins."]}, "run_times": {"relaxation_and_ground_state": ["The learned potential PET-MAD, first guess at the structure, which DFT may not use (12 atoms): 16 s on 4 vCPUs (AMD EPYC).", "r²SCAN single point, 10 runs (12 atoms): from 13 s (48 k-points, spin-polarised) to 65 s (144 k-points, spin-polarised, light settings) on 4 vCPUs, summing to 5.9 min.", "r²SCAN single point, 3 runs (24 atoms, spin-polarised, light settings): from 14 s (72 k-points) to 26 s (96 k-points) on 16 vCPUs (AMD EPYC), summing to 60 s.", "r²SCAN relaxation, 2 runs (12 atoms): 16 s (225 k-points, 6 steps) and 17 s (432 k-points, 5 steps) on 16 vCPUs (AMD EPYC).", "r²SCAN single point with band energies (12 atoms, 240 k-points, bands at 208 k-points): 41 s on 16 vCPUs (Intel Xeon).", "r²SCAN single point with density of states (12 atoms, 96 k-points, 768-point k-mesh for the density of states): 18 s on 16 vCPUs (Intel Xeon).", "r²SCAN+SOC single point with density of states (12 atoms, 96 k-points, 768-point k-mesh for the density of states): 48 s on 16 vCPUs (AMD EPYC).", "Together these used 78 vCPU-minutes."]}}